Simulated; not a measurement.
{"formula": "Ag9Zn2Sn", "space_group": "P4/mmm", "property": "Bader charges", "method": {"name": "r²SCAN, with Bader's analysis of the density", "program": "our DFT code", "known_error": "In our tests on over 100 crystals, our DFT code's and VASP's mean charges of an element differed by 0.01 e in the median, and by about 0.3 e at most, in perchlorates, where our DFT code's match a calculation with all the electrons."}, "notes": ["A Bader charge is not an oxidation state: in a salt it's usually smaller, and in an alloy it also counts how the atoms share the space.", "Our own script averages the atoms' charges, and gives any maximum of the density on a bond between two like atoms of a non-metal or metalloid to those atoms.", "Electrons between the atoms, as in an electride, count as an atom's unless the density has a maximum there.", "The values leave out spin–orbit coupling.", "The remaining notes are on the crystal's structure and ground state.", "r²SCAN puts grey tin, the reference for Sn, about 0.1 eV per atom too far below white tin, the metal (against the real difference in Mehl et al., arXiv:2010.07168). So a metal's formation energy can be about 0.1 eV too high for each Sn atom, as our fit to measured intermetallics also finds, with a wide scatter. That changes its energy above the hull only where elemental Sn is a competing phase."], "values": {"mean_charges_e": {"Ag": -0.1, "Zn": 0.33, "Sn": 0.26}, "mean_basin_volumes_Å3": {"Ag": 17.7, "Zn": 13.9, "Sn": 20.3}}, "structure": {"cell": {"a": 4.161, "c": 11.964}, "sites": [["Ag", "1a", 0, 0, 0], ["Ag", "2e", 0, 0.5, 0.5], ["Ag", "2g", 0, 0, 0.3397], ["Ag", "4i", 0, 0.5, 0.1786], ["Zn", "2h", 0.5, 0.5, 0.3393], ["Sn", "1c", 0.5, 0.5, 0]], "relaxed_in": "r²SCAN", "starting_structure": "a calculated one from the Alexandria database"}, "ground_state": {"method": "r²SCAN", "program": "our DFT code", "energy_above_hull_meV_per_atom": 30, "magnetic_order": "none"}, "run_times": {"this_property": ["Our DFT code, r²SCAN single point with Bader charges (12 atoms, 432 k-points): 24 s on 4 vCPUs (AMD EPYC)."]}}